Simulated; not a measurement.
{"formula": "Cr3Co3B8", "space_group": "Pmm2", "property": "orbital make-up of the electronic states", "method": {"name": "r²SCAN, with Löwdin's projections of the states", "program": "our DFT code", "known_error": "In our tests on 61 crystals, our DFT code and VASP agreed within 0.05 eV on a centre and 1 point on a share nine times in ten, but another choice of orbitals often changes a share by 10 to 60% of itself, and typically moves a centre by 0.1 eV, or by 0.3 for an early metal's d and 0.7 for a metal's p."}, "notes": ["Our DFT code projects the states on free atoms' orbitals, made orthogonal by Löwdin's method, and our own script averages over energy, so counts and shares are approximate.", "A shell's centre is the mean energy of the middle 80% of its filled states, over all its element's atoms, and its marks are the means around their 10% and 90% points. Its count includes its share of the bonds, so a formally empty shell has one too.", "Energies are from the Fermi level, and states are counted down to −12 eV, or −17 for Cr 3d and B 2p. A shell may have gaps between its marks, so its centre is a mean and needn't be a level. Weight in a distant band can pull a mark far out, and the centre too.", "Densities of states are of both spins, and are converged to about 5%, except beside narrow peaks and in dips. Those at the Fermi level are averaged over about 0.1 eV, so beside a steep edge they take in its tail.", "The rest of the states lies in shells that aren't named, such as most elements' outer s, or in no orbital, as between the atoms. Most metals' empty p shells aren't projected on, so their neighbours' counts and shares take in part of that weight.", "The remaining notes are on the crystal's structure and ground state.", "r²SCAN puts the magnetic metals Cr, Fe and Co too low in energy beside many of their compounds, so one that has been made can seem unstable, most of all where that element is among its competing phases."], "caution": "The crystal's structure or ground state is in some doubt; see the notes after the results.", "values": {"filled_shells": {"Cr 3d": {"electrons_per_atom": 5.2, "centre_eV": -2.96, "lower_mark_eV": -7.5, "upper_mark_eV": -0.5}, "Co 3d": {"electrons_per_atom": 7.8, "centre_eV": -2.45, "lower_mark_eV": -5.3, "upper_mark_eV": -0.7}, "B 2p": {"electrons_per_atom": 2.6, "centre_eV": -6.0, "lower_mark_eV": -10.7, "upper_mark_eV": -2.9}}, "states_at_the_fermi_level_per_eV_per_atom": 0.38, "mean_states_per_eV_per_atom_in_ranges_from_the_fermi_level": {"−1.5 to 0 eV": 0.72, "−0.3 to 0 eV": 0.42, "0 to 0.3 eV": 0.4, "0 to 1.5 eV": 0.52}, "shares_at_the_fermi_level_percent": {"Cr 3d": 52, "Co 3d": 35, "B 2p": 11, "the rest": 2}, "states_at_the_fermi_level_per_eV_per_atom_of_its_element": {"Cr 3d": 0.92, "Co 3d": 0.62, "B 2p": 0.076}}, "structure": {"cell": {"a": 2.917, "b": 2.952, "c": 12.413}, "sites": [["Cr", "1a", 0, 0, 0], ["Cr", "1b", 0, 0.5, 0.1894], ["Cr", "1c", 0.5, 0, 0.6818], ["Co", "1a", 0, 0, 0.3712], ["Co", "1d", 0.5, 0.5, 0.5001], ["Co", "1d", 0.5, 0.5, 0.8631], ["B", "1a", 0, 0, 0.5351], ["B", "1a", 0, 0, 0.8284], ["B", "1b", 0, 0.5, 0.6124], ["B", "1b", 0, 0.5, 0.7514], ["B", "1c", 0.5, 0, 0.1198], ["B", "1c", 0.5, 0, 0.2588], ["B", "1d", 0.5, 0.5, 0.0394], ["B", "1d", 0.5, 0.5, 0.3357]], "relaxed_in": "r²SCAN", "starting_structure": "a calculated one, made by putting other elements into a structure from the Materials Project or the Crystallography Open Database and relaxing it with the learned potential PET-OMat"}, "ground_state": {"method": "r²SCAN", "program": "our DFT code", "energy_above_hull_meV_per_atom": 25, "magnetic_order": "ferrimagnetic", "kind_of_order_is_decided_in_this_method": false}, "notes_on_the_results": {"notes": ["Within 1.5 eV of the Fermi level the density of states, per eV and atom and averaged over about 0.1 eV, is highest (1.13) at −0.85 eV. It stays above half of that from −1.58 to −0.48 eV, which reaches beyond those 1.5 eV. Within 1.5 eV of the Fermi level it is lowest (0.38) at +0.05 eV.", "The remaining notes are on the crystal's structure and ground state.", "The magnetic order is undecided, since the lowest states are too close to rank with confidence. DFT often gives a metal weak moments that the real one lacks, so this one's may not be real."]}, "run_times": {"this_property": ["Our DFT code, r²SCAN single point with density of states (28 atoms, 216 k-points, 1,452-point k-mesh for the density of states, spin-polarised): 5.6 min on 16 vCPUs (AMD EPYC)."]}}